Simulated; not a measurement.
{"property": "hyperfine couplings of a paramagnetic defect, as ESR and ENDOR would see them", "host": "bixbyite Y₂O₃", "formula": "Y2O3", "defect": "N on a site of O next to N on a site of O", "symbol": "N_O–N_O", "charge": 2, "spin_S": "1", "method": "Every coupling is calculated by DFT, and not measured, in the plane-wave PAW program VASP 6.6.1 (a patched build), with the tensors as in Szász, Hornos, Marsman and Gali (Phys. Rev. B 88, 075202). Each is under its method's name: the screened hybrid HSE06; DD-PBE0, an unscreened hybrid with a share of 1/ε∞ = 0.267 of exact exchange (with ε∞ from r²SCAN in our DFT code); the meta-GGA r²SCAN; or the GGA PBEsol. With less exact exchange a trapped carrier tends to spread further. The cell has 160 sites, on r²SCAN's lattice from our DFT code, with the Γ point alone, a cutoff of 400 eV and the PAW files N, O and Y_sv. The starting structure and the spin came from an earlier search over sites, shapes and spins, in r²SCAN and HSE06 in our DFT code. HSE06 relaxed it at that spin, aiming at forces under 0.05 eV/Å. Each method was then made self-consistent at that one structure and spin, from HSE06's orbitals. The contact term includes VASP's perturbative term for the core's polarisation at N and O, which VASP finds with a GGA's potential in every method. It leaves out the frozen core's polarisation at Y. The calculation is scalar-relativistic, with no spin–orbit coupling, and so has no g shift and no orbital term. It has no vibrations either. Nuclear spins, moments and abundances are from EasySpin's table, after Stone (IAEA INDC(NDS)-0658 and 0650).", "lab_check": "For nuclei other than transition-metal guests' own, the method passed its check against 73 measured couplings of 45 centres: HSE06's median error in a coupling's size was 7%, with 65 within 30%. DD-PBE0's was 7%, r²SCAN's 10% and PBEsol's 19%. HSE06's median error in 16 measured quadrupole couplings' sizes was 8%, and 58 of 71 centres had the point group of their source's model. Signs weren't checked, and many of the measured values were read from abstracts or from others' tables. Another 8 measured centres have no finished calculation.", "known_error": "In tests in HSE06 on a few centres, the largest coupling of the atom with the most spin changed by up to 7% in a cell twice as large (5 centres, in SiC, AlN, Si₃N₄ and HfO₂), by up to 3% with a higher cutoff and finer grids (9 centres), and by under 1% when relaxed further (10). In the first two of those tests, weaker couplings changed by up to 11% and 6%. All of those were at the Γ point. For five more centres in smaller cells of InGaZnO₄, In₂O₃ and ZnO, three of them at a mean-value point, the higher cutoff and finer grids changed none by over 4%. In narrower gaps the spin reaches further, and the errors are larger: for Se⁺ in Si, in PBEsol, 512 sites on a mesh changed the nearest Si's coupling by about 20%, and a weaker one by over a factor of two. Each PAW file was tested on a few small radicals or free ions, against all-electron X2C in PySCF in the same functional, with the coupling's operator by our own code. Each isotope below has VASP's error in a for the worst test with s-like spin, and for the worst with pure p or d spin, whose a comes from polarisation alone, where there was such a test. Those errors are percentages of the all-electron HSE06 value, and a positive one lies on the side away from zero. With p or d spin, much of r²SCAN's and PBEsol's difference from HSE06 in a is this error in the core's treatment, so b and the atoms' spins compare the functionals more fairly. The field gradients weren't tested in that way. Quadrupole couplings of B, Zn, Ga, Ge and In may be somewhat off. Searching 61 defects again, with three times the random moves, found a lower state at 7 of their 183 stable charges (4%).", "definitions": "Couplings are for H = S·A·I, with the state's whole spin S, and include the sign of the isotope's magnetic moment. The isotropic part a is the contact term. The axial part b is half of the dipolar principal value of largest size, so an axial tensor has a + 2b along its axis and a − b across it. At g = 2, 28.0 MHz splits a line by 1 mT. Vzz is the electric field gradient's principal value of largest size, and η is |Vxx − Vyy|/|Vzz|. In the methods other than HSE06, b and Vzz are from the principal values whose axes lie nearest to HSE06's. An atom's spin is the net spin, in electrons, of all the space that is nearer to it than to any other atom, so a vacancy's is shared among its neighbours. The parts by angular momentum are those within its PAW sphere, which misses much of a diffuse orbital and can take in some of a neighbour's. Places are in Å from the defect's middle. They and the axes are in the Cartesian frame of the primitive cell below. A small v is a vacancy.", "structure_in_HSE06": {"in_words": "One N lies 0.98 Å from a 4-fold site of O, with 1 N at 1.27 Å, 3 Y at 2.36 to 2.58 Å and 2 O at 2.92 to 3.03 Å. One N lies 0.98 Å from a 4-fold site of O, with 1 N at 1.27 Å, 3 Y at 2.36 to 2.58 Å and 2 O at 2.91 to 3.03 Å. Those two atoms are 1.27 Å apart.", "atoms_as_element_x_y_z_spin": ["N 0.42 0.47 0.00 0.86", "N -0.42 -0.47 0.00 0.86", "Y 0.00 0.00 -2.27 0.07", "Y 0.07 -2.70 1.15 0.03", "Y -0.07 2.71 1.15 0.03", "Y -2.72 -0.26 1.16 0.03", "Y 2.72 0.27 1.16 0.03", "O -1.38 -1.60 2.51 0.02", "O 1.39 1.60 2.51 0.02", "O 1.53 -1.31 2.19 0.00", "O -1.53 1.31 2.19 0.00"]}, "spin_on_all_atoms_by_element": {"HSE06": {"N": 1.72, "O": 0.1, "Y": 0.19}, "DD-PBE0": {"N": 1.72, "O": 0.09, "Y": 0.18}, "r²SCAN": {"N": 1.69, "O": 0.11, "Y": 0.19}, "PBEsol": {"N": 1.62, "O": 0.14, "Y": 0.23}}, "isotopes": {"¹⁴N": {"I": "1", "γ/2π_MHz/T": 3.078, "Q_barn": 0.02044, "natural_abundance_percent": 99.632, "tests_on_radicals": {"with s-like spin": {"all_electron_a_in_HSE06_MHz": 127, "VASP's_error_percent": {"HSE06": 2, "r²SCAN": 13, "PBEsol": 5}}, "with pure p spin": {"all_electron_a_in_HSE06_MHz": 26.2, "VASP's_error_percent": {"HSE06": 6, "r²SCAN": 67, "PBEsol": 22}}, "VASP's_error_in_b_in_HSE06_percent": 3}}, "⁸⁹Y": {"I": "1/2", "γ/2π_MHz/T": -2.095, "natural_abundance_percent": 100.0, "tests_on_radicals": {"with pure d spin": "none", "with s-like spin": {"all_electron_a_in_HSE06_MHz": -782, "VASP's_error_percent": {"HSE06": 3, "r²SCAN": 4, "PBEsol": 3}}, "VASP's_error_in_b_in_HSE06_percent": 8}}, "¹⁷O": {"I": "5/2", "γ/2π_MHz/T": -5.774, "Q_barn": -0.0256, "natural_abundance_percent": 0.038, "tests_on_radicals": {"with s-like spin": {"all_electron_a_in_HSE06_MHz": -275, "VASP's_error_percent": {"HSE06": 3, "r²SCAN": 15, "PBEsol": 6}}, "with pure p spin": {"all_electron_a_in_HSE06_MHz": -58.8, "VASP's_error_percent": {"HSE06": 5, "r²SCAN": 69, "PBEsol": 19}}, "VASP's_error_in_b_in_HSE06_percent": 2}}}, "about_the_shells": "No symmetry was imposed on the runs. The approximate point group has those of the crystal's operations that keep the nearby atoms within 0.07 Å (0.2 Å in a flexible network, if its bonds match), and the main spins and their couplings within 15%, in HSE06 or on a mesh if one was run. Spins and tensors are averaged over it, since the supercell and its k-point often have less symmetry than the defect. Where they split like nuclei by more than that, the group found is too low. A shell is the nuclei of one element that lie about as far from the defect's middle and whose principal values match within about 5% of the largest, by symmetry or by chance. Its values are their mean, and its place, neighbours and axis are those of one of them. Only the defect's own atoms, those with the most spin and the most strongly coupled are given, and none that lies nearly as close to the defect's image in the next cell. The values are for one frozen structure, whose spin can be gathered on fewer atoms than ESR finds. A real centre that hops or tunnels between like distortions shows their average, and one on another of the host's sites may differ.", "approximate_point_group": "C2", "shells": [{"nucleus": "¹⁴N", "count": 2, "role": "the defect's own and the one with the most spin in HSE06", "place_Å": "0.42 0.47 0.00", "neighbours": "1 N at 1.27 Å and 3 Y at 2.36 to 2.58 Å", "spin_on_each_atom": {"HSE06": 0.859, "DD-PBE0": 0.862, "r²SCAN": 0.847, "PBEsol": 0.812}, "spin_in_its_sphere_in_HSE06": {"s": 0.017, "p": 0.522}, "isotropic_a_MHz": {"HSE06": 10.5, "DD-PBE0": 10.8, "r²SCAN": 20.7, "PBEsol": 5.28}, "core's_part_of_a_in_HSE06_MHz": -21.2, "axial_b_MHz": {"HSE06": -11.0, "DD-PBE0": -11.1, "r²SCAN": -11.0, "PBEsol": -9.92}, "principal_values_in_HSE06_MHz": [23.0, 20.0, -11.5], "axis_of_b_in_HSE06": "0.67 0.74 -0.05", "quadrupole_coupling_eQVzz/h_MHz": {"HSE06": 0.78, "DD-PBE0": 0.78, "r²SCAN": 0.9, "PBEsol": 0.71}, "η_in_HSE06": 0.33}, {"nucleus": "⁸⁹Y", "count": 4, "place_Å": "-0.07 2.71 1.15", "from_the_nearest_atom_with_the_most_spin_Å": 2.56, "neighbours": "5 O at 2.17 to 2.28 Å and 1 N at 2.56 Å", "spin_on_each_atom": {"HSE06": 0.027, "DD-PBE0": 0.026, "r²SCAN": 0.027, "PBEsol": 0.032}, "spin_in_its_sphere_in_HSE06": {"s": 0.004, "p": 0.015, "d": 0.018, "f": 0.004}, "isotropic_a_MHz": {"HSE06": -9.59, "DD-PBE0": -9.55, "r²SCAN": -10.1, "PBEsol": -10.3}, "axial_b_MHz": {"HSE06": -1.32, "DD-PBE0": -1.33, "r²SCAN": -1.44, "PBEsol": -1.38}, "principal_values_in_HSE06_MHz": [-12.2, -8.29, -8.23], "axis_of_b_in_HSE06": "-0.16 0.84 0.52"}, {"nucleus": "⁸⁹Y", "count": 1, "place_Å": "0.00 0.00 -2.27", "from_the_nearest_atom_with_the_most_spin_Å": 2.36, "neighbours": "4 O at 2.18 to 2.21 Å and 2 N at 2.36 Å", "spin_on_each_atom": {"HSE06": 0.067, "DD-PBE0": 0.066, "r²SCAN": 0.068, "PBEsol": 0.081}, "spin_in_its_sphere_in_HSE06": {"s": -0.003, "p": 0.028, "d": 0.058, "f": 0.012}, "isotropic_a_MHz": {"HSE06": 8.45, "DD-PBE0": 8.55, "r²SCAN": 8.12, "PBEsol": 5.87}, "axial_b_MHz": {"HSE06": -3.28, "DD-PBE0": -3.28, "r²SCAN": -3.32, "PBEsol": -3.46}, "principal_values_in_HSE06_MHz": [12.2, 11.3, 1.89], "axis_of_b_in_HSE06": "0.67 0.74 0.00"}, {"nucleus": "¹⁷O", "count": 2, "place_Å": "1.39 1.60 2.51", "from_the_nearest_atom_with_the_most_spin_Å": 2.92, "neighbours": "4 Y at 2.28 to 2.32 Å", "spin_on_each_atom": {"HSE06": 0.015, "DD-PBE0": 0.015, "r²SCAN": 0.017, "PBEsol": 0.021}, "spin_in_its_sphere_in_HSE06": {"s": 0.001, "p": 0.011}, "isotropic_a_MHz": {"HSE06": -2.16, "DD-PBE0": -2.17, "r²SCAN": -2.63, "PBEsol": -1.82}, "core's_part_of_a_in_HSE06_MHz": 0.96, "axial_b_MHz": {"HSE06": -1.39, "DD-PBE0": -1.37, "r²SCAN": -1.58, "PBEsol": -1.66}, "principal_values_in_HSE06_MHz": [-4.94, -0.79, -0.76], "axis_of_b_in_HSE06": "0.38 0.46 0.80", "quadrupole_coupling_eQVzz/h_MHz": {"HSE06": -0.88, "DD-PBE0": -0.9, "r²SCAN": -0.97, "PBEsol": -0.83}, "η_in_HSE06": 0.68}, {"nucleus": "¹⁷O", "count": 2, "place_Å": "-1.06 4.15 2.44", "from_the_nearest_atom_with_the_most_spin_Å": 4.66, "neighbours": "4 Y at 2.17 to 2.36 Å", "spin_on_each_atom": {"HSE06": 0.005, "DD-PBE0": 0.004, "r²SCAN": 0.005, "PBEsol": 0.007}, "spin_in_its_sphere_in_HSE06": {"p": 0.004}, "isotropic_a_MHz": {"HSE06": -1.1, "DD-PBE0": -1.08, "r²SCAN": -1.31, "PBEsol": -1.25}, "core's_part_of_a_in_HSE06_MHz": 0.3, "axial_b_MHz": {"HSE06": -0.4, "DD-PBE0": -0.38, "r²SCAN": -0.46, "PBEsol": -0.52}, "principal_values_in_HSE06_MHz": [-1.89, -0.73, -0.67], "axis_of_b_in_HSE06": "0.69 -0.43 -0.59", "quadrupole_coupling_eQVzz/h_MHz": {"HSE06": -0.78, "DD-PBE0": -0.79, "r²SCAN": -0.84, "PBEsol": -0.76}, "η_in_HSE06": 0.65}, {"nucleus": "¹⁷O", "count": 2, "place_Å": "1.52 1.29 -3.17", "from_the_nearest_atom_with_the_most_spin_Å": 3.45, "neighbours": "4 Y at 2.18 to 2.37 Å", "spin_on_each_atom": {"HSE06": 0.013, "DD-PBE0": 0.013, "r²SCAN": 0.015, "PBEsol": 0.018}, "spin_in_its_sphere_in_HSE06": {"p": 0.007}, "isotropic_a_MHz": {"HSE06": -0.49, "DD-PBE0": -0.49, "r²SCAN": -0.97, "PBEsol": -0.26}, "core's_part_of_a_in_HSE06_MHz": 0.58, "axial_b_MHz": {"HSE06": -0.67, "DD-PBE0": -0.66, "r²SCAN": -0.73, "PBEsol": -0.87}, "principal_values_in_HSE06_MHz": [-1.83, 0.27, 0.09], "axis_of_b_in_HSE06": "0.64 0.51 0.57", "quadrupole_coupling_eQVzz/h_MHz": {"HSE06": -1.09, "DD-PBE0": -1.1, "r²SCAN": -1.15, "PBEsol": -1.04}, "η_in_HSE06": 0.71}, {"nucleus": "¹⁷O", "count": 2, "place_Å": "-4.27 -1.15 2.44", "from_the_nearest_atom_with_the_most_spin_Å": 4.61, "neighbours": "4 Y at 2.20 to 2.35 Å", "spin_on_each_atom": {"HSE06": 0.004, "DD-PBE0": 0.004, "r²SCAN": 0.005, "PBEsol": 0.006}, "spin_in_its_sphere_in_HSE06": {"p": 0.003}, "isotropic_a_MHz": {"HSE06": -1.03, "DD-PBE0": -1.01, "r²SCAN": -1.25, "PBEsol": -1.21}, "core's_part_of_a_in_HSE06_MHz": 0.27, "axial_b_MHz": {"HSE06": -0.35, "DD-PBE0": -0.34, "r²SCAN": -0.41, "PBEsol": -0.46}, "principal_values_in_HSE06_MHz": [-1.74, -0.72, -0.64], "axis_of_b_in_HSE06": "0.52 0.63 -0.57", "quadrupole_coupling_eQVzz/h_MHz": {"HSE06": -0.79, "DD-PBE0": -0.8, "r²SCAN": -0.88, "PBEsol": -0.77}, "η_in_HSE06": 0.61}, {"nucleus": "¹⁷O", "count": 2, "place_Å": "1.53 -1.31 2.19", "from_the_nearest_atom_with_the_most_spin_Å": 3.03, "neighbours": "4 Y at 2.22 to 2.35 Å", "spin_on_each_atom": {"HSE06": -0.001, "DD-PBE0": -0.002, "r²SCAN": -0.002, "PBEsol": -0.001}, "spin_in_its_sphere_in_HSE06": {"p": -0.002}, "isotropic_a_MHz": {"HSE06": 0.68, "DD-PBE0": 0.71, "r²SCAN": 0.76, "PBEsol": 0.48}, "core's_part_of_a_in_HSE06_MHz": -0.15, "axial_b_MHz": {"HSE06": -0.15, "DD-PBE0": -0.15, "r²SCAN": -0.13, "PBEsol": -0.15}, "principal_values_in_HSE06_MHz": [0.88, 0.78, 0.38], "axis_of_b_in_HSE06": "0.51 -0.43 0.75", "quadrupole_coupling_eQVzz/h_MHz": {"HSE06": 0.49, "DD-PBE0": 0.5, "r²SCAN": 0.58, "PBEsol": 0.5}, "η_in_HSE06": 0.94}], "zero_field_splitting": {"about": "It's for H = D(Sz² − S(S+1)/3) + E(Sx² − Sy²), and has only the electrons' magnetic dipole interaction, in one spin-polarised determinant. That leaves out spin–orbit coupling, which matters beside heavier atoms, or where two spins share one atom or a diatomic. It isn't corrected for spin contamination, which can change it by tens of per cent. A D or an E under about 150 MHz can be wholly the supercell's, and where E is near D/3, D's sign means little. Unless symmetry makes it zero, a small E beside a large D is rough, and is given only as a bound. It missed its check against 8 measured centres in diamond, SiC and h-BN: HSE06's median error in D's size was 42%, with 6 too large, and PBEsol's was 23%.", "D_MHz": {"HSE06": 21122, "DD-PBE0": 21369, "r²SCAN": 21288, "PBEsol": 17131}, "size_of_E_MHz": {"HSE06": "under 270", "DD-PBE0": "under 270", "r²SCAN": "under 240", "PBEsol": "under 230"}, "axis_in_HSE06": "0.67 0.74 0.00"}, "agreement_between_methods": {"about": "Each is against HSE06. The overlap is 1 − Σ|s − s′|/Σ(|s| + |s′|) over all atoms, and is 1 where their spins are the same. The counts and the mean are over the shells above that have a principal value of 5 MHz or more in HSE06, and the mean is of the changes' sizes, in the principal value whose axis lies nearest to that of HSE06's largest. DD-PBE0 has nearly HSE06's share of exact exchange in this host, so their agreement is little test.", "DD-PBE0": {"overlap_of_the_atoms'_spins": 1.0, "shells_with_the_same_sign_of_a": "3 of 3", "same_strongest_shell": true, "mean_change_in_the_largest_principal_value_percent": 1}, "r²SCAN": {"overlap_of_the_atoms'_spins": 0.99, "shells_with_the_same_sign_of_a": "3 of 3", "same_strongest_shell": true, "mean_change_in_the_largest_principal_value_percent": 18}, "PBEsol": {"overlap_of_the_atoms'_spins": 0.95, "shells_with_the_same_sign_of_a": "3 of 3", "same_strongest_shell": true, "mean_change_in_the_largest_principal_value_percent": 17}}, "host_crystal": {"space_group": "Ia-3", "primitive_cell_Å": ["5.3045 5.3045 5.3045", "5.3045 -5.3045 -5.3045", "-5.3045 5.3045 -5.3045"], "supercell_matrix": [[-1, 1, 0], [0, -1, 1], [1, 2, 1]], "nearest_image_Å": 15}, "run_times": ["a rough start in PBEsol or PBEsol+U, an HSE06 relaxation, and the couplings in HSE06 and then in the three other methods, in VASP (160 atoms): 12,617 s on 32 vCPUs (AMD EPYC)."]}